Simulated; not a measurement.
{"reaction": "Sn(iBu)4 → SnH(iBu)3 + Me2C=CH2", "what": "β-Hydride elimination from iBu in tetraisobutyltin, in the gas", "ligands": {"iBu": "isobutyl"}, "about": "Each species is calculated as one uncharged molecule in vacuum, in its lowest form found, whatever its form in a real solid, liquid or vapour. Molecules are chosen to fill series, and some have never been made.", "series": ["β-Hydride elimination from iBu in M(iBu)4, in the gas", "β-Hydride elimination from X in SnX4, in the gas", "β-Hydride elimination from iBu in Sn(iBu)Z3, in the gas"], "method": {"program": "The DFT code, in Gaussian basis sets, with all electrons and scalar relativity (X2C).", "structures": "Shapes, conformers and spins were searched with the learned potential OrbMol-v2. The lowest few of each spin were then relaxed in PBE0-D3(BJ), which also gave the harmonic vibrations. That used x2c-TZVPPall on C and H, and the energies' basis on other atoms.", "energies": "Single points on those structures, each with a search for lower electronic states, in x2c-TZVPPall (quadruple zeta from K on) with added diffuse functions, and with no counterpoise correction. Open shells are unrestricted, and so is a singlet where that lowers it. Each species has the spin that is lowest in ωB97M-V, which is the main method. ωB97M(2) is a double hybrid.", "thermal_terms": "An ideal gas at 1 bar, of rigid rotors with PBE0-D3(BJ)'s unscaled harmonic vibrations. The entropy of modes under about 100 cm⁻¹ is damped by Grimme's formula. Only one conformer counts, so entropies and free energies of floppy molecules are rough. All the methods share these terms, and the spin–orbit shift.", "charges_and_bond_orders": "Intrinsic charges and spin populations come from the DFT code's own form of intrinsic atomic orbitals, and bond orders are Wiberg–Mayer indices in similar orbitals.", "spin_orbit_coupling": "Its shift is that of self-consistent two-component PBE0, in a triple-zeta basis with spin–orbit core potentials on heavy atoms. A light degenerate radical has its first-order lowering instead, and a free F, Cl or Br atom has its hydride's shift plus that lowering (an atom's from the DFT code's built-in PBE atom)."}, "check_against_measurements": "This kind of step is unchecked, as the check had no such case. On 16 measured enthalpies of reductive elimination (of H2, CH4, SiH4 or a halogen, mostly from groups 13 and 14), ωB97M-V is off by a mean of 11 kJ/mol (3.7%), and passes the marks that were set beforehand.", "check_of_the_search": "Of 139 random reactions that were searched again, with 2.5 times the effort and other random starts, 0 of 263 species and 2 of 32 saddles came out over 4 kJ/mol lower. The largest fall in a barrier was 41 kJ/mol (13%). The reaction enthalpies moved by a mean of 0.1 kJ/mol (0.04%). That leaves out 1 whose repeat hadn't ended.", "products_less_reactants": {"enthalpy_at_298_K_kJ_per_mol": {"ωB97M-V": 94.2, "PBE0-D3(BJ)": 99.9, "r²SCAN-D4": 90.4, "ωB97M(2)": 96.5}, "agreement": "The 4 values agree on its sign. They span 9 kJ/mol, or 10% of ωB97M-V's.", "its_parts_kJ_per_mol": {"ωB97M-V electronic energy": 111.3, "spin–orbit shift": 0.0, "PBE0-D3(BJ) zero-point energy": -17.6, "heating to 298 K": 0.5}, "PBE0-D3(BJ)_entropy_at_298_K_J_per_mol_K": 184, "ωB97M-V_Gibbs_energy_at_1_bar_kJ_per_mol": {"298 K": 39, "500 K": -1, "700 K": -41}, "D3(BJ)_dispersion's_part_of_PBE0's_value_kJ_per_mol": 22.7}, "barrier": {"path": "One step, in the reactant's spin, in which a hydrogen moves from the ligand's β carbon to the centre, through a four-membered ring. No other mechanism was searched, and one may be faster.", "search": "It's the lowest found in 48 tries with the learned potential OrbMol-v2, refined in PBE0-D3(BJ). It was followed downhill to both sides in PBE0-D3(BJ) too.", "check_against_measurements": "This reaction counts as unchecked, as the check had too few cases like it. A check on 9 measured activation energies (of β-hydride elimination from alkyls of B, Al and Ga, and of the decay of SiH4, Si2H6 and GeH4) missed its marks, as only 5 gave a saddle in PBE0. With ωB97M-V added for such saddles, 9 of the same cases give one, and ωB97M-V is off by a mean of 10 kJ/mol (6.3%), and most on Si2H6, whose saddle lies under its products. Its changes between like molecules are 83% off, and too few are clear for a verdict.", "from_the_separate_reactants_to_the_saddle_without_tunnelling": {"enthalpy_at_298_K_kJ_per_mol": {"ωB97M-V": 291.8, "PBE0-D3(BJ)": 282.2, "r²SCAN-D4": 265.7, "ωB97M(2)": 295.3}, "agreement": "The 4 values agree on its sign. They span 30 kJ/mol, or 10% of ωB97M-V's.", "its_parts_kJ_per_mol": {"ωB97M-V electronic energy": 312.2, "spin–orbit shift": 0.1, "PBE0-D3(BJ) zero-point energy": -20.2, "heating to 298 K": -0.4}, "PBE0-D3(BJ)_entropy_at_298_K_J_per_mol_K": -6, "ωB97M-V_Gibbs_energy_at_1_bar_kJ_per_mol": {"298 K": 294, "500 K": 294, "700 K": 294}, "D3(BJ)_dispersion's_part_of_PBE0's_value_kJ_per_mol": -4.4}, "saddle_in_PBE0-D3(BJ)": {"imaginary_wavenumber_cm⁻¹": 762, "breaking": [{"bond": "C–H", "length_Å": 1.819, "order": 0.19}, {"bond": "Sn–C", "length_Å": 2.461, "order": 0.32}], "forming": [{"bond": "Sn–H", "length_Å": 1.947, "order": 0.4}], "moving_hydrogen's_intrinsic_charge_e": -0.29, "centre's_intrinsic_charge_e": 1.12, "atoms_Å": "Sn 0.000 0.000 0.000; C 0.662 1.066 3.319; C -0.646 1.520 2.690; C -1.180 2.763 3.390; C -0.482 1.757 1.199; H 0.558 0.923 4.396; H 0.997 0.118 2.891; H 1.448 1.810 3.155; H -1.372 0.710 2.827; H -0.477 3.596 3.290; H -1.334 2.584 4.457; H -2.132 3.081 2.960; H 0.314 2.485 1.010; H -1.393 2.178 0.761; C -1.853 -3.004 0.408; C -2.189 -1.568 0.174; C -3.254 -0.984 1.044; C -1.962 -1.014 -1.084; H -0.946 -3.295 -0.121; H -1.738 -3.225 1.468; H -2.679 -3.606 0.006; H -0.912 -1.052 1.362; H -4.218 -1.376 0.695; H -3.291 0.102 0.962; H -3.118 -1.259 2.089; H -2.520 -0.138 -1.390; H -1.520 -1.618 -1.866; C 3.786 -2.441 -0.549; C 2.483 -1.753 -0.938; C 1.646 -2.661 -1.825; C 1.713 -1.317 0.299; H 4.415 -1.783 0.053; H 3.585 -3.340 0.041; H 4.358 -2.741 -1.431; H 2.741 -0.862 -1.520; H 2.199 -2.972 -2.713; H 0.732 -2.164 -2.159; H 1.356 -3.566 -1.281; H 1.341 -2.181 0.857; H 2.364 -0.763 0.984; C 2.535 2.096 -1.248; C 1.165 2.282 -1.885; C 1.310 2.920 -3.262; C 0.383 0.975 -1.962; H 3.144 1.407 -1.841; H 3.076 3.043 -1.183; H 2.468 1.687 -0.236; H 0.599 2.982 -1.258; H 0.334 3.092 -3.721; H 1.834 3.878 -3.209; H 1.878 2.263 -3.928; H -0.596 1.148 -2.416; H 0.906 0.258 -2.604"}}, "rates": {"method": "Transition-state theory for this one path, with no tunnelling or recrossing. It's capped where the step or its reverse would outrun the collisions of hard spheres 5 Å across. It's the forward rate alone, in the high-pressure limit, so a small molecule at a reactor's pressure can be far slower, and a surface far faster. The rates aren't checked against measurements, and an error of 10 kJ/mol changes one 8-fold at 300 °C. The methods share their entropies, whose error can be tenfold too, and isn't in the spread.", "200 °C": {"log10_of_the_rate_per_s": {"ωB97M-V": -19.5, "PBE0-D3(BJ)": -18.4, "r²SCAN-D4": -16.6, "ωB97M(2)": -19.8}, "spread_across_methods_in_powers_of_ten": 3.3, "in_ωB97M-V": {"set_by": "the saddle", "ΔH_kJ_per_mol": 293, "log10_of_the_prefactor_of_exp(−ΔH/RT)_per_s": 12.8}}, "300 °C": {"log10_of_the_rate_per_s": {"ωB97M-V": -13.7, "PBE0-D3(BJ)": -12.8, "r²SCAN-D4": -11.3, "ωB97M(2)": -14.0}, "spread_across_methods_in_powers_of_ten": 2.7, "in_ωB97M-V": {"set_by": "the saddle", "ΔH_kJ_per_mol": 293, "log10_of_the_prefactor_of_exp(−ΔH/RT)_per_s": 13.0}}, "400 °C": {"log10_of_the_rate_per_s": {"ωB97M-V": -9.6, "PBE0-D3(BJ)": -8.9, "r²SCAN-D4": -7.6, "ωB97M(2)": -9.9}, "spread_across_methods_in_powers_of_ten": 2.3, "in_ωB97M-V": {"set_by": "the saddle", "ΔH_kJ_per_mol": 293, "log10_of_the_prefactor_of_exp(−ΔH/RT)_per_s": 13.1}}}, "species": [{"species": "Sn(iBu)4", "name": "tetraisobutyltin", "formula": "C16H36Sn", "spin": "singlet", "starts_relaxed": {"by the learned potential": 52, "by DFT, until clearly higher": 2}, "in_PBE0-D3(BJ)": {"bonds_to_the_centre": [{"ligand": "iBu", "count": 4, "distances_Å": {"Sn–C": 2.166}, "bond_order": 0.86, "relaxed_force_constant_N_per_m": 198, "ligand's_intrinsic_charge_e": -0.26}], "angles_degrees": {"C–Sn–C": [108, 109, 110]}, "centre's_charge_e": {"intrinsic": 1.05, "Bader": 1.54}, "dipole_moment_D": 0.16, "highest_filled_level_eV": -7.0, "orbital_gap_eV": 6.7, "zero_point_energy_kJ_per_mol": 1275.5, "entropy_at_298_K_J_per_mol_K": 703, "strongest_harmonic_infrared_bands_[cm⁻¹,km/mol]": [[1498, 69], [3032, 245], [3040, 87], [3104, 216], [3114, 342]], "atoms_Å": "Sn 0.000 0.000 0.000; C 1.643 2.158 2.200; C 0.311 1.600 2.678; C -0.295 2.508 3.741; C -0.661 1.393 1.521; H 2.332 2.311 3.033; H 2.132 1.493 1.484; H 1.498 3.124 1.707; H 0.503 0.626 3.146; H -0.499 3.499 3.325; H 0.380 2.636 4.592; H -1.238 2.105 4.115; H -0.863 2.352 1.031; H -1.623 1.027 1.892; C -3.363 -2.784 -1.137; C -2.233 -2.175 -0.316; C -2.686 -1.941 1.118; C -1.722 -0.891 -0.962; H -3.042 -2.985 -2.161; H -3.713 -3.723 -0.702; H -4.214 -2.099 -1.185; H -1.411 -2.900 -0.294; H -3.484 -1.193 1.151; H -1.870 -1.580 1.750; H -3.070 -2.858 1.568; H -2.520 -0.140 -0.978; H -1.448 -1.073 -2.006; C 3.159 -3.123 0.764; C 2.264 -2.155 -0.001; C 1.624 -2.856 -1.191; C 1.218 -1.536 0.920; H 3.649 -2.626 1.604; H 2.568 -3.951 1.167; H 3.934 -3.547 0.121; H 2.901 -1.351 -0.390; H 2.378 -3.296 -1.846; H 1.022 -2.170 -1.793; H 0.966 -3.662 -0.852; H 0.552 -2.317 1.304; H 1.702 -1.087 1.792; C 1.753 3.153 -2.707; C 0.783 2.475 -1.748; C -0.638 2.551 -2.287; C 1.205 1.036 -1.472; H 1.756 2.641 -3.674; H 1.480 4.197 -2.883; H 2.773 3.132 -2.318; H 0.812 3.029 -0.801; H -1.366 2.146 -1.579; H -0.926 3.581 -2.505; H -0.727 1.976 -3.214; H 1.173 0.456 -2.401; H 2.242 1.007 -1.125"}}, {"species": "SnH(iBu)3", "name": "hydridotriisobutyltin", "formula": "C12H28Sn", "spin": "singlet", "starts_relaxed": {"by the learned potential": 52, "by DFT, until clearly higher": 2}, "in_PBE0-D3(BJ)": {"bonds_to_the_centre": [{"ligand": "H", "count": 1, "distances_Å": {"Sn–H": 1.725}, "bond_order": 0.92, "relaxed_force_constant_N_per_m": 203, "ligand's_intrinsic_charge_e": -0.16}, {"ligand": "iBu", "count": 3, "distances_Å": {"Sn–C": 2.163}, "bond_order": 0.87, "relaxed_force_constant_N_per_m": 201, "ligand's_intrinsic_charge_e": -0.26}], "angles_degrees": {"C–Sn–C": [109, 110, 111], "C–Sn–H": [108, 109, 110]}, "centre's_charge_e": {"intrinsic": 0.93, "Bader": 1.5}, "dipole_moment_D": 0.66, "highest_filled_level_eV": -7.16, "orbital_gap_eV": 6.91, "zero_point_energy_kJ_per_mol": 974.6, "entropy_at_298_K_J_per_mol_K": 597, "strongest_harmonic_infrared_bands_[cm⁻¹,km/mol]": [[533, 128], [1870, 205], [3033, 163], [3105, 161], [3115, 253]], "atoms_Å": "Sn 0.000 0.000 0.000; H 0.247 0.669 1.571; C 1.378 2.090 -3.742; C 0.582 1.155 -2.841; C 0.535 -0.245 -3.436; C 1.151 1.149 -1.426; H 2.415 1.751 -3.824; H 1.391 3.106 -3.344; H 0.959 2.127 -4.751; H -0.446 1.534 -2.796; H 1.540 -0.674 -3.488; H -0.082 -0.923 -2.842; H 0.127 -0.231 -4.449; H 1.219 2.169 -1.039; H 2.171 0.751 -1.436; C -2.248 2.637 -0.467; C -2.828 1.346 0.093; C -4.323 1.270 -0.193; C -2.110 0.116 -0.453; H -1.191 2.751 -0.216; H -2.336 2.655 -1.557; H -2.775 3.510 -0.077; H -2.695 1.365 1.182; H -4.762 0.363 0.229; H -4.854 2.129 0.226; H -4.506 1.258 -1.271; H -2.217 0.075 -1.543; H -2.568 -0.797 -0.062; C 2.374 -3.792 -0.528; C 2.077 -2.305 -0.379; C 2.997 -1.679 0.658; C 0.608 -2.074 -0.041; H 3.417 -3.966 -0.805; H 1.740 -4.247 -1.292; H 2.187 -4.316 0.414; H 2.285 -1.829 -1.345; H 2.806 -2.106 1.647; H 4.047 -1.857 0.415; H 2.853 -0.599 0.734; H -0.033 -2.576 -0.772; H 0.374 -2.515 0.934"}}, {"species": "Me2C=CH2", "name": "isobutene", "formula": "C4H8", "smiles": "C=C(C)C", "spin": "singlet"}], "run_times": ["search over shapes, conformers and spins, with the learned potential OrbMol-v2, 3 runs (12 to 53 atoms): 18 to 967 s each on 4 vCPUs (AMD EPYC, Intel Xeon).", "PBE0-D3(BJ) relaxations and vibrations, in the DFT code (53 atoms): 601 s on 32 vCPUs (AMD EPYC).", "single points in four functionals, with PBE0's charges and bond orders, in the DFT code, 2 runs (53 atoms): 302 to 335 s each on 32 vCPUs (AMD EPYC).", "PBE0-D3(BJ) relaxations and vibrations, in the DFT code (41 atoms): 418 s on 16 vCPUs (AMD EPYC).", "single points in four functionals, with PBE0's charges and bond orders, in the DFT code (41 atoms): 270 s on 16 vCPUs (AMD EPYC).", "PBE0-D3(BJ) relaxations and vibrations, in the DFT code (12 atoms): 16 s on 4 vCPUs (AMD EPYC).", "single points in four functionals, with PBE0's charges and bond orders, in the DFT code (12 atoms): 53 s on 4 vCPUs (AMD EPYC).", "PBE0 single points without and with spin–orbit coupling, in the DFT code, 3 runs (41 to 53 atoms): 32 to 57 s each on 16 vCPUs (AMD EPYC).", "PBE0 single points without and with spin–orbit coupling, in the DFT code (12 atoms): 4 s on 4 vCPUs (AMD EPYC).", "search for the saddle point, with the learned potential OrbMol-v2 (53 atoms): 6,691 s on 4 vCPUs (AMD EPYC).", "PBE0-D3(BJ) saddle search and vibrations, in the DFT code (53 atoms): 1,125 s on 32 vCPUs (AMD EPYC)."]}